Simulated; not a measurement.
{"formula": "Cu2CdSnSe2S2", "space_group": "C2", "property": "Seebeck coefficient against doping and temperature", "of": {"carriers": "holes"}, "method": {"name": "Boltzmann equation at a constant relaxation time, on r²SCAN's bands with spin–orbit coupling", "program": "The DFT code and BoltzTraP2 26.3.1", "known_error": "In our tests on six undoped semimetals at 300 K, it had the wrong sign in four, and missed the measured coefficients by 9 to 177 μV/K. In later tests with the DFT code on ScAs and WSi₂, whose bands overlap by over 1 eV, it had the right signs, and missed their small coefficients by up to 7 μV/K. In our tests on 18 doped crystals with gaps under 1 eV in r²SCAN, it missed 76 measured coefficients by 24 μV/K in the median, and nine in ten by under 100."}, "notes": ["BoltzTraP2 interpolated the bands from 435 k-points that symmetry leaves distinct, and misses further points near the edges by about 2 meV.", "The undoped values hang on the gap, and the coefficient above all on the assumption that electrons and holes have the same relaxation time.", "Each mass is that of one parabolic band with as many holes and the same conductivity or Seebeck coefficient. Those are of the holes alone, and count the undoped crystal's own among them.", "The values without an axis are for grains of all orientations side by side. In so low a symmetry the axes are the conductivity's principal ones, which are found anew at each doping and temperature.", "While one sign of carrier conducts, the coefficient depends on how the relaxation time changes with energy, and not on its length. The second set of values has scattering in proportion to the density of states, which in doped crystals missed measurements by more, nearly always falling short, and sometimes had the wrong sign.", "Doping only moves the Fermi level in the static crystal's bands, which is crude at 10²¹ per cm³. Phonon drag and polarons are left out, and whether the crystal can be so doped or so heated isn't calculated.", "The remaining notes are on the crystal's structure and ground state.", "r²SCAN puts Cu's and Ag's filled d levels too high, so such a compound's gap is typically 0.6 to 1.1 eV too narrow, and can close."], "caution": "Some of these results are doubtful; see the notes after them.", "values": {"net_doping_per_cm3": [1e+18, 1e+19, 1e+20, 1e+21], "seebeck_coefficient_microvolt_per_K": {"300 K": [69, 375, 207, 68], "600 K": [-69, 107, 283, 124], "900 K": [-58, -9, 264, 164]}, "seebeck_coefficient_with_scattering_by_density_of_states_microvolt_per_K": {"300 K": [-217, -266, 111, 38], "600 K": [-73, -119, -183, 55], "900 K": [-50, -63, -139, -17]}, "seebeck_coefficient_by_axis_microvolt_per_K": {"best conducting": {"300 K": [74, 363, 198, 68], "600 K": [-86, 94, 279, 125], "900 K": [-77, -37, 272, 169]}, "second": {"300 K": [91, 380, 210, 70], "600 K": [-58, 129, 288, 128], "900 K": [-46, 9, 277, 167]}, "third": {"300 K": [39, 388, 217, 66], "600 K": [-60, 98, 282, 117], "900 K": [-46, 6, 238, 152]}}, "conductivity_over_relaxation_time_1e18_per_ohm_m_s": {"300 K": [0.083, 0.31, 3.1, 29], "600 K": [0.88, 0.72, 3.0, 27], "900 K": [2.2, 2.0, 3.2, 25]}, "conductivity_over_relaxation_time_by_axis_1e18_per_ohm_m_s": {"best conducting": {"300 K": [0.095, 0.38, 3.5, 31], "600 K": [0.99, 0.77, 3.3, 29], "900 K": [2.4, 2.1, 3.4, 27]}, "second": {"300 K": [0.08, 0.32, 3.2, 31], "600 K": [0.83, 0.71, 3.1, 29], "900 K": [2.1, 1.9, 3.3, 27]}, "third": {"300 K": [0.075, 0.25, 2.5, 25], "600 K": [0.83, 0.68, 2.6, 23], "900 K": [2.1, 1.9, 2.8, 20]}}, "undoped_seebeck_coefficient_microvolt_per_K": {"300 K": -152, "600 K": -83, "900 K": -62}, "undoped_seebeck_coefficient_with_scattering_by_density_of_states_microvolt_per_K": {"300 K": -137, "600 K": -67, "900 K": -48}, "undoped_seebeck_coefficient_by_axis_microvolt_per_K": {"best conducting": {"300 K": -159, "600 K": -96, "900 K": -81}, "second": {"300 K": -146, "600 K": -74, "900 K": -51}, "third": {"300 K": -151, "600 K": -75, "900 K": -51}}, "undoped_conductivity_over_relaxation_time_1e18_per_ohm_m_s": {"300 K": 0.14, "600 K": 0.94, "900 K": 2.3}, "undoped_conductivity_over_relaxation_time_by_axis_1e18_per_ohm_m_s": {"best conducting": {"300 K": 0.16, "600 K": 1.1, "900 K": 2.5}, "second": {"300 K": 0.13, "600 K": 0.89, "900 K": 2.2}, "third": {"300 K": 0.13, "600 K": 0.88, "900 K": 2.1}}, "undoped_carriers_of_each_sign_per_cm3": {"300 K": 3.1e+17, "600 K": 3.4e+18, "900 K": 1.2e+19}, "fermi_level_below_the_valence_band_top_eV": {"300 K": [-0.1, -0.04, 0.03, 0.17], "600 K": [-0.2, -0.14, -0.02, 0.15], "900 K": [-0.27, -0.24, -0.1, 0.12]}, "conductivity_mass_in_electron_masses": {"300 K": [0.91, 0.91, 0.92, 0.97], "600 K": [0.95, 0.95, 0.96, 1.0], "900 K": [1.0, 1.0, 1.1, 1.1]}, "seebeck_mass_in_electron_masses": {"300 K": [2.1, 2.1, 2.2, 2.3], "600 K": [2.3, 2.3, 2.3, 2.3], "900 K": [2.3, 2.3, 2.3, 2.3]}, "highest_power_factor_over_relaxation_time_1e10_W_per_m_K2_s": {"300 K": 16, "600 K": 42, "900 K": 66}, "doping_at_that_power_factor_per_cm3": {"300 K": 3e+20, "600 K": 8e+20, "900 K": 1e+21}, "seebeck_coefficient_at_that_power_factor_microvolt_per_K": {"300 K": 125, "600 K": 138, "900 K": 164}, "gap_of_these_bands_eV": 0.12}, "structure": {"cell": {"a": 12.514, "b": 5.706, "c": 5.722, "beta": 116.73}, "sites": [["Cu", "4c", 0.2497, 0, 0.7203], ["Cd", "2a", 0, 0.992, 0], ["Sn", "2b", 0, 0.5105, 0.5], ["Se", "4c", 0.143, 0.2598, 0.8858], ["S", "4c", 0.1374, 0.7453, 0.3945]], "relaxed_in": "r²SCAN", "starting_structure": "a calculated one from the Open Quantum Materials Database"}, "ground_state": {"method": "r²SCAN", "program": "dft", "energy_above_hull_meV_per_atom": 16, "magnetic_order": "none"}, "notes_on_the_results": {"notes": ["The undoped crystal's own electrons and holes change the coefficient by 10 μV/K or more up to 10¹⁹ per cm³ at 300 K, up to 10²⁰ at 600 K and up to 10²⁰ at 900 K, and the second set's often at heavier doping and lower temperature too. Those values, of which some even have their sign reversed, hang on the gap, and on giving electrons and holes the same relaxation time. r²SCAN usually makes a gap too narrow. HSE06 gives these bands a gap of 0.83 eV.", "The bands have a gap of 0.12 eV, against a gap of 0.12 eV without spin–orbit coupling. A narrow gap or an overlap can change much with the method, and these results with it.", "Within 0.3 eV of their top, the valence bands have maxima at Γ (one valley), at Γ (one valley, 0.02 eV lower) and at Γ (one valley, 0.04 eV lower).", "The highest power factor is sought among the dopings of 10¹⁷ to 10²¹ per cm³ that give the coefficient the carriers' own sign, and leave the Fermi level within 0.5 eV of the gap. At 900 K it is still rising at one of those limits."]}, "run_times": {"this_property": ["r²SCAN+SOC single point with band energies, 4 runs (8 atoms, 96 k-points): from 33 s (bands at 35 k-points) to 1.7 min (bands at 221 k-points) on 16 vCPUs (Intel Xeon), summing to 4.2 min.", "BoltzTraP2, band interpolation and Boltzmann transport (8 atoms, 12 bands, 435 irreducible k-points): 23 s on 4 vCPUs (AMD EPYC).", "BoltzTraP2, band interpolation and search for valleys (8 atoms, 12 bands, 435 irreducible k-points): 18 s on 4 vCPUs (AMD EPYC).", "Together these used 69 vCPU-minutes."]}}